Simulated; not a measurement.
{"formula": "Lu3Al5O12", "space_group": "Ia-3d", "property": "point defect", "of": {"defect": "O vacancy"}, "method": {"name": "HSE06 supercell at one k-point, with the atoms held where r²SCAN left them after a search in PBEsol, and corrected for its size", "program": "VASP 6.6.1, with our DFT code for the band gap and the permittivities, and pydefect 0.10.1 for the correction", "known_error": "Seven anion vacancies' levels were 0.5 eV from measured ones on average."}, "notes": ["Charges from +2 to 0 were calculated, in a supercell of 80 atoms whose images lie 10.3 Å apart. There, at one mean-value k-point, away from Γ, VASP relaxed eight defect structures with PBEsol, and then, with r²SCAN, the best at each charge that the defect held. A relaxation stops, often at its first step in the second functional, once it is predicted to gain under 4 meV more in the first or 8 meV in the second, and that gain is counted. One that runs out of steps may have up to 50 meV left. The size correction (after Kumagai and Oba) uses a static permittivity of 11.7.", "The remaining notes are on the crystal's structure and ground state.", "The gap in r²SCAN is typically 20 to 30% too narrow, by our tests."], "caution": "Some of these results are doubtful; see the notes after them.", "values": {"host_band_gap_eV": 6.64, "stable_charges": [2, 1, 0], "further_charges_may_be_stable": true, "transition_levels": [{"charges": "+2/+1", "above_valence_band_eV": 3.5, "below_conduction_band_eV": 3.14}, {"charges": "+1/0", "above_valence_band_eV": 3.82, "below_conduction_band_eV": 2.81}]}, "structure": {"cell": {"a": 11.898}, "sites": [["Lu", "24c", 0.125, 0, 0.25], ["Al", "16a", 0, 0, 0], ["Al", "24d", 0.375, 0, 0.25], ["O", "96h", 0.0298, 0.0522, 0.6495]], "relaxed_in": "r²SCAN", "starting_structure": "a calculated one from the Materials Project"}, "ground_state": {"method": "r²SCAN", "program": "our DFT code", "energy_above_hull_meV_per_atom": 0, "magnetic_order": "none"}, "notes_on_the_results": {"notes": ["VASP then ran HSE06 on three of the defect's structures and on the perfect cell, with the atoms held. Those are the states that were stable in r²SCAN or might become so, and the hybrid hasn't tested any other charge. The valence-band top is the perfect cell's highest level, moved by r²SCAN's step from its k-point to the true top, and the gap of 6.6 eV is HSE06's by our DFT code.", "As the Fermi level rises through the gap, the defect's charge goes from +2 to +1, then 0. (+2/+1) lies 3.50 eV above the valence-band top and 3.14 eV below the conduction-band bottom. (+1/0) lies 3.82 eV above the valence-band top and 2.81 eV below the conduction-band bottom. No negative state was found to be stable in the gap.", "Counting from the valence-band top, the study from r²SCAN's energies, in the same gap, has (+2/+1) at 3.43 eV; (+1/0) at 3.93 eV.", "At a charge of +2, its 2 nearest Al (at first 1.76 to 1.92 Å away) move by 0.2 to 0.9 Å outwards. At a charge of +1, with one unpaired electron and 52% of the atoms' spin on one Al, one Lu and one O, its 2 nearest Al (at first 1.76 to 1.92 Å away) move about 0.1 Å outwards. At a charge of 0, its 2 nearest Al (at first 1.76 to 1.92 Å away) move by up to 0.2 Å inwards.", "No run was made at a negative charge, since the search stops where PBEsol shows no level of the defect's own for more electrons, so such a state isn't ruled out.", "HSE06 often makes so wide a gap too narrow, by a few tenths of an eV or, in the widest, by over 2 eV, so levels may lie further from one edge or both than is given, and one just inside the true gap may be missed."]}, "run_times": {"this_property": ["Our DFT code, r²SCAN single point (80 atoms, 3×3×3 k-mesh): 28 s on 4 vCPUs (Intel Xeon 6975P-C).", "Our DFT code, HSE06 single point (80 atoms, 2×2×2 k-mesh): 4.0 min on 16 vCPUs (Intel Xeon).", "Our DFT code, r²SCAN single point with band energies (80 atoms, 3×3×3 k-mesh, bands at 4 k-points): 29 s on 4 vCPUs (AMD EPYC).", "Our DFT code, r²SCAN DFPT Γ-point phonons, permittivity and Born charges with their ground state (80 atoms, 3×3×3 k-mesh, further k-points of its own for the field's response): 3.8 min on 16 vCPUs (AMD EPYC).", "pydefect, finite-size charge corrections, 8 runs: 2 to 4 s each on 4 vCPUs, summing to 19 s.", "Its runs, timed or not, include those on the perfect crystal, and the semilocal search for the defect's structures."]}}